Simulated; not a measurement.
{"reaction": "[Bi(CH₃N₅)(OH)(H₂O)₄]²⁺ + CH₂N₅⁻ ⇌ [Bi(CH₃N₅)₂(OH)₂(H₂O)₂]⁺ + H₂O", "what": "Binding of CH₂N₅⁻, to give Bi(III) with 2 × 5-aminotetrazolate, at a net charge of +1", "ligand": {"name": "5-aminotetrazolate", "as_a_neutral_molecule": "CH₃N₅", "SMILES_without_its_movable_protons,_and_with_its_donors_numbered": "Nc1[n-:1][n:2][n:3][n:4]1"}, "about": "An equilibrium in water at 25 °C and infinite dilution, of the sort that decides what wet etches, cleans and polishes dissolve and keep in solution. A complex here has one central atom, and is given in its lowest form found, with whatever number of bound waters that has. Ions and ligands are crossed to fill series, so many of these species would really precipitate, polymerise or react further, or form too slowly to be seen, and none of that is considered.", "series": ["Binding of CH₂N₅⁻, to give M(III) with 2 × 5-aminotetrazolate, at a net charge of +1", "Binding of L, with a charge of −1, to give Bi(III) with 2 × L, at a net charge of +1", "Binding of CH₂N₅⁻, to give Bi(III) with n × 5-aminotetrazolate, at a net charge of +3 − n"], "method": {"solvent": "There are two models of the water, both inside a continuum. The fuller one gives each solute 12 explicit outer waters, beyond any that are bound to its centre. The other has no outer waters. The continuum has no hydrogen bonds, and hydrates small or highly charged ions too weakly, so without outer waters a reaction that neutralises charge is often too favourable by many powers of ten.", "structures": "The learned potential OrbMol-v2, with a cheap continuum and corrections from DFT, searched the number of bound waters, the donors, the protons' places, the shape and the conformation. The lowest forms were then relaxed in B3LYP-D4 by PySCF, in C-PCM water with SMD's radii, with def2-SVP on H to F, def2-TZVP on heavier atoms (less the main groups' f functions), and diffuse functions on N, chalcogens and halogens. They were ranked by their free energy in ωB97M-V, the main method, less 8 kJ/mol for each bound water, which is our estimate of its gain from outer waters. The lowest was given outer waters, as were any close second and any likely form with one or two more bound waters, which may last only among outer ones. The lowest of those was then taken, by that method and the potential's vibrations, or by DFT's own where those were in doubt. It's used in every method. The model with no outer waters uses the form from which that cluster was begun, which needn't be its own lowest. Except under its clusters, a species is described below as it is with no outer waters.", "outer_waters": "The learned potential searched about 250 arrangements of the outer waters on that form, and B3LYP-D4 relaxed the whole of the likeliest cluster in which the solute keeps its protons and ligands. Its vibrations are from one-sided differences of DFT's forces, less the potential's estimate of their anharmonic error. A solute X has the chemical potential of X(H₂O)₁₂, less that of (H₂O)₁₂ at a twelfth of the liquid's concentration. One minimum so stands for the liquid's many arrangements. Bound waters may come off as it relaxes, which leaves more than 12 outer ones, and those further ones are subtracted at water's own chemical potential. The solute's conformation isn't searched again among the waters, so it may keep an inner hydrogen bond that they would really open. A free ligand, or an ion with only water's ligands, usually has the mean of two or three independent searches. Any CCSD(T) value with outer waters is ωB97M-V's, plus what CCSD(T) changes in the reaction without them, in which each proton is for this counted as H₃O⁺ less H₂O. There is none if a species has another form among the waters.", "free_energies": "All methods share the terms for nuclear motion: a rigid rotor with B3LYP-D4's unscaled harmonic vibrations, from differences of its forces, with Grimme's free-rotor entropy for modes under about 100 cm⁻¹. Small imaginary wavenumbers, which waters' nearly free turns often give, count as real. The terms include the spin's multiplicity and the symmetry number, which for a complex and its clusters is that of its donors on the nearest ideal polyhedron, halved if it's chiral and its ligand isn't. A linear complex has the whole molecule's, if that is larger. Other forms, conformers and orbital degeneracy aren't counted. Solutes are at 1 mol/L, and water is the pure liquid.", "energies": "Final energies are single points by PySCF, in the def2-TZVPD basis with density fitting, in SMD's continuum of water at 25 °C, with SMD18's radii for Br and I and at least 2 Å for each metal. Elements past Kr have def2's scalar-relativistic core potentials, and there is no other relativity, no spin–orbit coupling and no counterpoise correction. The second continuum is C-PCM, with 1.2 times the van der Waals radii (1.32 Å for H, and at least 2.4 Å for metals) and no surface tensions. The values in a vacuum are on the same structures. There most ions with two or more negative charges don't bind their last electrons, which only the basis holds in.", "water": "With outer waters, a water molecule's chemical potential is the step from (H₂O)₁₂ to (H₂O)₁₃, by the means of about 16 searches of each. Without them, it's that of one molecule in the continuum, at 55.34 mol/L.", "properties": "Charges, spins and Wiberg's bond orders are of ωB97M-V's orbitals in SMD, in intrinsic atomic orbitals that are built on the free atoms' Hartree–Fock orbitals. The frontier levels are that calculation's too, where the lowest empty one is often a diffuse state, and the dipole is about the centre of mass.", "tests": "Of 464 species that were searched again with twice the starts, 13 came out over 14 kJ/mol lower with outer waters, which is 2.5 powers of ten in a constant, and 13 as much higher. The largest fall was 25 kJ/mol. Of 925 searches of outer waters on ions that had several, 1 ended over 25 kJ/mol above their middle one, or the lower of two. Such a stray is left out, but wouldn't be noticed in a complex with a ligand, which nearly always has only one. In 189 reactions with no outer waters, ωB97M-V/def2-QZVPPD was 2.9 kJ/mol from the main method on average (4.2% of their free energies' mean size). In 189 reactions with no outer waters, ωB97M-V by Psi4 was 0.9 kJ/mol from the main method on average (1.3% of their free energies' mean size).", "runs": "The runs below include those on rival forms, whose warnings needn't apply to the forms that are used."}, "results": [{"model": "with 12 outer waters", "equation": "[Bi(CH₃N₅)(OH)(H₂O)₄]²⁺ + CH₂N₅⁻ ⇌ [Bi(CH₃N₅)₂(OH)₂(H₂O)₂]⁺ + H₂O", "known_error": "Against 553 binding constants that were measured, or follow from measured constants, ωB97M-V's values with 12 outer waters were 2.5 powers of ten off on average (50% of their mean size), with a mean error of +1.8. The other methods' average misses were: PBE0-D3(BJ) 3.3, r²SCAN-D4 2.9, CCSD(T) 2.5 (on 131). Between like-charged cases that differ only in the ion or the ligand, the 2741 changes were off by 67% of their measured mean size, and 92% of the 1754 of a power of ten or more had the right sign. Within one oxidation state, the 2708 changes were off by 67% of their measured mean size, and 92% of the 1736 of a power of ten or more had the right sign. The check of ωB97M-V, whose marks were 2 powers of ten, 50% and 85%, was missed. For the 270 with a ligand that we class, like this one, as binding by one donor, the mean error was +0.3, with a standard deviation of 1.9. For the 137 with this case's charges, the mean error was +1.3, with a standard deviation of 2.0. For the 3 with this ion, the mean error was +3.4. Too few have this ligand to give an error for those.", "scatter": "Independent searches of one solute's outer waters scatter by about 6 kJ/mol, which here is a standard deviation of about 1.5 in the value.", "log₁₀ K of binding": {"ωB97M-V": 2.0, "PBE0-D3(BJ)": 3.9, "r²SCAN-D4": 2.7}, "agreement": "The 3 methods agree in sign, and span 1.9, or 95% of ωB97M-V's value. They share the structures and the model of the water, whose errors aren't in that spread."}, {"model": "with no outer waters", "equation": "[Bi(CH₃N₅)(OH)(H₂O)₅]²⁺ + CH₂N₅⁻ ⇌ [Bi(CH₃N₅)₂(OH)₂(H₂O)]⁺ + 3 H₂O", "known_error": "Against 553 binding constants that were measured, or follow from measured constants, ωB97M-V's values with no outer waters were 9.3 powers of ten off on average (185% of their mean size), with a mean error of +9.3. The other methods' average misses were: PBE0-D3(BJ) 10.0, r²SCAN-D4 10.1, LC-ωPBE-D3(BJ) 10.4, CCSD(T) 9.1 (on 188). Between like-charged cases that differ only in the ion or the ligand, the 2741 changes were off by 121% of their measured mean size, and 93% of the 1754 of a power of ten or more had the right sign. Within one oxidation state, the 2708 changes were off by 120% of their measured mean size, and 93% of the 1736 of a power of ten or more had the right sign. The check of ωB97M-V, whose marks were 2 powers of ten, 50% and 85%, was missed. For the 270 with a ligand that we class, like this one, as binding by one donor, the mean error was +6.9, with a standard deviation of 5.1. For the 137 with this case's charges, the mean error was +7.7, with a standard deviation of 4.2. For the 3 with this ion, the mean error was +9.9. Too few have this ligand to give an error for those.", "log₁₀ K of binding": {"ωB97M-V": 8.3, "PBE0-D3(BJ)": 10.5, "r²SCAN-D4": 9.1, "LC-ωPBE-D3(BJ)": 11.3}, "agreement": "The 4 methods agree in sign, and span 3.0, or 36% of ωB97M-V's value. They share the structures and the model of the water, whose errors aren't in that spread.", "in_another_continuum": {"ωB97M-V in C-PCM": 11.1}}], "free_energy's_parts_kJ_per_mol": {"ωB97M-V energy in a vacuum": -755.3, "ωB97M-V SMD solvation": 734.1, "B3LYP-D4 nuclear motion, with spin and symmetry": -26.1, "total with no outer waters": -47.3, "ωB97M-V change to the model with outer waters": 35.7, "total with 12 outer waters": -11.7}, "species": [{"species": "[Bi(CH₃N₅)(OH)(H₂O)₅]²⁺", "spin": "singlet", "coordination_number": 7, "shape": "distorted pentagonal bipyramidal", "bonds_to_the_centre": [{"donor": "ring N (like atom 1) of CH₃N₅", "B3LYP-D4_lengths_Å": [2.477], "ωB97M-V_bond_orders": [0.34]}, {"donor": "OH", "B3LYP-D4_lengths_Å": [2.149], "ωB97M-V_bond_orders": [0.66]}, {"donor": "H₂O", "B3LYP-D4_lengths_Å": [2.504, 2.542, 2.581, 2.595, 2.811], "ωB97M-V_bond_orders": [0.24, 0.22, 0.2, 0.19, 0.11]}], "ωB97M-V_charges_e": {"Bi": 1.76, "CH₃N₅": 0.22, "OH": -0.52, "H₂O, on average": 0.11}, "the_ligands'_movable_protons_are_on": {"ring N (like atom 1)": 1}, "most_positive_proton": {"on": "O", "ωB97M-V_charge_e": 0.433, "B3LYP-D4_bond_length_Å": 0.973}, "ωB97M-V_levels_eV": {"highest filled": -9.687, "lowest empty": 0.496}, "ωB97M-V_dipole_D": 6.86, "ωB97M-V_SMD_solvation_energy_kJ_per_mol": -861.0, "B3LYP-D4_zero_point_energy_kJ_per_mol": 521.6, "symmetry_number": 1, "searched": {"relaxations by the learned potential": 660, "constitutions ranked by DFT": 96, "forms that DFT began to relax": 16}, "other_forms": [{"form": "[Bi(CH₃N₅)(OH)(H₂O)₄]²⁺", "spin": "singlet", "shape": "pentagonal pyramidal", "donors": {"ring N (like atom 1) of CH₃N₅": 1, "OH": 1, "H₂O": 4}, "the_ligands'_movable_protons_are_on": {"ring N (like atom 1)": 1}, "free_energy_above_it_with_no_outer_waters_kJ_per_mol": {"ωB97M-V": -1.0, "PBE0-D3(BJ)": -1.3, "r²SCAN-D4": -0.4, "LC-ωPBE-D3(BJ)": -2.6}}, {"form": "[Bi(CH₃N₅)(OH)(H₂O)₃]²⁺", "spin": "singlet", "shape": "square pyramidal", "donors": {"ring N (like atom 1) of CH₃N₅": 1, "H₂O": 3, "OH": 1}, "the_ligands'_movable_protons_are_on": {"ring N (like atom 1)": 1}, "free_energy_above_it_with_no_outer_waters_kJ_per_mol": {"ωB97M-V": -7.7, "PBE0-D3(BJ)": -8.4, "r²SCAN-D4": -2.2, "LC-ωPBE-D3(BJ)": -14.6}}], "forms_compared_with_outer_waters": {"about": "Each is from its own search, and as DFT left it. Their free energies are by ωB97M-V and the learned potential's vibrations, and are unsure by about 10 kJ/mol. ", "forms": [{"form": "[Bi(CH₃N₅)(OH)(H₂O)₄]²⁺", "spin": "singlet", "shape": "pentagonal pyramidal", "donors": {"ring N (like atom 1) of CH₃N₅": 1, "OH": 1, "H₂O": 4}, "the_ligands'_movable_protons_are_on": {"ring N (like atom 1)": 1}, "free_energy_kJ_per_mol": 0}, {"form": "[Bi(CH₃N₅)(OH)(H₂O)₅]²⁺", "spin": "singlet", "shape": "pentagonal bipyramidal", "donors": {"ring N (like atom 1) of CH₃N₅": 1, "OH": 1, "H₂O": 5}, "the_ligands'_movable_protons_are_on": {"ring N (like atom 1)": 1}, "free_energy_kJ_per_mol": 24}, {"form": "[Bi(CH₃N₅)(OH)(H₂O)₃]²⁺", "spin": "singlet", "shape": "square pyramidal", "donors": {"ring N (like atom 1) of CH₃N₅": 1, "H₂O": 3, "OH": 1}, "the_ligands'_movable_protons_are_on": {"ring N (like atom 1)": 1}, "free_energy_kJ_per_mol": 25}]}, "its_clusters_with_outer_waters": [{"its_form_in_this_cluster": {"form": "[Bi(CH₃N₅)(OH)(H₂O)₄]²⁺", "spin": "singlet", "shape": "pentagonal pyramidal", "donors": {"ring N (like atom 1) of CH₃N₅": 1, "OH": 1, "H₂O": 4}, "the_ligands'_movable_protons_are_on": {"ring N (like atom 1)": 1}}, "hydrogen_bonds_given_to_the_outer_waters": 9, "hydrogen_bonds_taken_from_them": 6, "ωB97M-V_charge_on_them_e": 0.4, "B3LYP-D4_bonds_to_the_centre_Å": {"ring N (like atom 1) of CH₃N₅": [2.487], "OH": [2.138], "H₂O": [2.459, 2.505, 2.569, 2.625]}, "ωB97M-V_chemical_potential_less_that_with_no_outer_waters_kJ_per_mol": -12.4}]}, {"species": "CH₂N₅⁻", "spin": "singlet", "most_positive_proton": {"on": "N", "ωB97M-V_charge_e": 0.323, "B3LYP-D4_bond_length_Å": 1.018}, "ωB97M-V_most_negative_donor's_charge_e": -0.46, "ωB97M-V_levels_eV": {"highest filled": -8.246, "lowest empty": 1.527}, "ωB97M-V_dipole_D": 6.86, "ωB97M-V_SMD_solvation_energy_kJ_per_mol": -283.6, "B3LYP-D4_zero_point_energy_kJ_per_mol": 131.9, "symmetry_number": 1, "searched": {"relaxations by the learned potential": 176, "constitutions ranked by DFT": 1, "forms that DFT began to relax": 3}, "its_clusters_with_outer_waters": [{"hydrogen_bonds_given_to_the_outer_waters": 1, "hydrogen_bonds_taken_from_them": 5, "ωB97M-V_charge_on_them_e": -0.41, "ωB97M-V_chemical_potential_less_that_with_no_outer_waters_kJ_per_mol": 4.0}, {"hydrogen_bonds_given_to_the_outer_waters": 1, "hydrogen_bonds_taken_from_them": 6, "ωB97M-V_charge_on_them_e": -0.39, "ωB97M-V_chemical_potential_less_that_with_no_outer_waters_kJ_per_mol": 0.6}, {"hydrogen_bonds_given_to_the_outer_waters": 2, "hydrogen_bonds_taken_from_them": 6, "ωB97M-V_charge_on_them_e": -0.38, "ωB97M-V_chemical_potential_less_that_with_no_outer_waters_kJ_per_mol": 3.7}]}, {"species": "[Bi(CH₃N₅)₂(OH)₂(H₂O)]⁺", "spin": "singlet", "coordination_number": 5, "shape": "irregular, and nearest to square pyramidal", "opposite_each_other": ["H₂O and OH", "ring N (like atom 1) of CH₃N₅ and ring N (like atom 1) of CH₃N₅"], "bonds_to_the_centre": [{"donor": "ring N (like atom 1) of CH₃N₅", "B3LYP-D4_lengths_Å": [2.515, 2.518], "ωB97M-V_bond_orders": [0.3, 0.3]}, {"donor": "OH", "B3LYP-D4_lengths_Å": [2.146, 2.17], "ωB97M-V_bond_orders": [0.66, 0.62]}, {"donor": "H₂O", "B3LYP-D4_lengths_Å": [2.77], "ωB97M-V_bond_orders": [0.12]}], "ωB97M-V_charges_e": {"Bi": 1.7, "CH₃N₅, on average": 0.16, "OH, on average": -0.53, "H₂O": 0.04}, "the_ligands'_movable_protons_are_on": {"ring N (like atom 1)": 2}, "most_positive_proton": {"on": "O", "ωB97M-V_charge_e": 0.418, "B3LYP-D4_bond_length_Å": 0.97}, "ωB97M-V_levels_eV": {"highest filled": -9.496, "lowest empty": 0.632}, "ωB97M-V_dipole_D": 5.63, "ωB97M-V_SMD_solvation_energy_kJ_per_mol": -318.1, "B3LYP-D4_zero_point_energy_kJ_per_mol": 471.3, "symmetry_number": 1, "searched": {"relaxations by the learned potential": 308, "constitutions ranked by DFT": 32, "forms that DFT began to relax": 9}, "other_forms": [{"form": "[Bi(CH₃N₅)₂(OH)₂]⁺", "spin": "singlet", "shape": "seesaw", "donors": {"ring N (like atom 1) of CH₃N₅": 2, "OH": 2}, "the_ligands'_movable_protons_are_on": {"ring N (like atom 1)": 2}, "free_energy_above_it_with_no_outer_waters_kJ_per_mol": {"ωB97M-V": -7.9, "PBE0-D3(BJ)": -6.3, "r²SCAN-D4": -5.0, "LC-ωPBE-D3(BJ)": -10.7}}, {"form": "[Bi(CH₂N₅)(CH₃N₅)(OH)(H₂O)₃]⁺", "spin": "singlet", "shape": "octahedral", "donors": {"ring N (like atom 2) of CH₂N₅": 1, "ring N (like atom 1) of CH₃N₅": 1, "H₂O": 3, "OH": 1}, "the_ligands'_movable_protons_are_on": {"ring N (like atom 1)": 1}, "free_energy_above_it_with_no_outer_waters_kJ_per_mol": {"ωB97M-V": 10.1, "PBE0-D3(BJ)": 13.4, "r²SCAN-D4": 11.0, "LC-ωPBE-D3(BJ)": 17.1}}], "B3LYP-D4_atoms_Å": "Bi 0.000 0.000 0.000; N -3.190 0.430 -2.127; C -2.066 0.614 -2.809; N -0.816 0.553 -2.314; N 0.030 0.809 -3.334; N -0.608 1.028 -4.416; N -1.923 0.914 -4.120; H -4.087 0.422 -2.602; H -3.085 0.113 -1.149; N -0.037 -3.430 1.747; C 0.220 -2.418 2.573; N 0.316 -1.120 2.233; N 0.551 -0.423 3.366; N 0.610 -1.204 4.373; N 0.406 -2.461 3.909; H -0.011 -3.209 0.741; H 0.034 -4.388 2.076; O -2.121 -0.304 0.345; O 0.115 -2.030 -0.689; O 2.203 0.094 -1.676; H -2.640 1.046 -4.835; H 0.414 -3.267 4.536; H -2.289 -1.204 0.669; H 0.933 -2.148 -1.199; H 1.762 0.432 -2.485; H 2.792 0.811 -1.393", "forms_compared_with_outer_waters": {"about": "Each is from its own search, and as DFT left it. Their free energies are by ωB97M-V and the learned potential's vibrations, and are unsure by about 10 kJ/mol. ", "forms": [{"form": "[Bi(CH₃N₅)₂(OH)₂(H₂O)₂]⁺", "spin": "singlet", "shape": "octahedral", "donors": {"ring N (like atom 1) of CH₃N₅": 2, "OH": 2, "H₂O": 2}, "the_ligands'_movable_protons_are_on": {"ring N (like atom 1)": 2}, "free_energy_kJ_per_mol": 0}, {"form": "[Bi(CH₃N₅)₂(OH)₂(H₂O)]⁺", "spin": "singlet", "shape": "square pyramidal", "donors": {"ring N (like atom 1) of CH₃N₅": 2, "OH": 2, "H₂O": 1}, "the_ligands'_movable_protons_are_on": {"ring N (like atom 1)": 2}, "free_energy_kJ_per_mol": 11}, {"form": "[Bi(CH₂N₅)(CH₃N₅)(OH)(H₂O)₃]⁺", "spin": "singlet", "shape": "octahedral", "donors": {"ring N (like atom 2) of CH₂N₅": 1, "ring N (like atom 1) of CH₃N₅": 1, "H₂O": 3, "OH": 1}, "the_ligands'_movable_protons_are_on": {"ring N (like atom 1)": 1}, "free_energy_kJ_per_mol": 14}]}, "its_clusters_with_outer_waters": [{"its_form_in_this_cluster": {"form": "[Bi(CH₃N₅)₂(OH)₂(H₂O)₂]⁺", "spin": "singlet", "shape": "octahedral", "donors": {"ring N (like atom 1) of CH₃N₅": 2, "OH": 2, "H₂O": 2}, "the_ligands'_movable_protons_are_on": {"ring N (like atom 1)": 2}}, "hydrogen_bonds_given_to_the_outer_waters": 8, "hydrogen_bonds_taken_from_them": 8, "ωB97M-V_charge_on_them_e": 0.12, "B3LYP-D4_bonds_to_the_centre_Å": {"ring N (like atom 1) of CH₃N₅": [2.501, 2.544], "OH": [2.18, 2.209], "H₂O": [2.74, 2.865]}, "ωB97M-V_chemical_potential_less_that_with_no_outer_waters_kJ_per_mol": -1.1}], "the_first_cluster's_B3LYP-D4_atoms_Å": "Bi 0.000 0.000 0.000; N -3.090 0.920 -2.149; C -1.951 1.480 -2.591; N -0.735 1.306 -2.056; N 0.131 1.997 -2.825; N -0.478 2.571 -3.793; N -1.783 2.265 -3.675; H -3.968 1.314 -2.478; H -3.042 0.609 -1.165; N -1.343 -3.230 1.572; C -0.471 -2.579 2.344; N 0.169 -1.434 2.043; N 0.927 -1.114 3.112; N 0.792 -1.983 4.039; N -0.076 -2.913 3.591; H -1.384 -2.930 0.593; H -1.672 -4.160 1.847; O -2.145 0.259 0.459; O -0.660 -1.864 -0.918; O 2.430 -0.899 -0.893; H -2.499 2.623 -4.358; H -0.361 -3.755 4.170; H -2.515 -0.571 0.799; H 0.098 -2.484 -0.976; H 2.378 -0.642 -1.851; H 3.003 -0.222 -0.461; O 0.279 2.541 1.294; H 0.907 2.194 1.974; H -0.617 2.589 1.705; O 0.022 -1.177 -4.799; H -0.772 -1.374 -4.238; H -0.283 -0.529 -5.451; O -2.622 -4.366 6.928; H -3.063 -5.098 7.388; H -3.348 -3.802 6.619; O -2.068 -1.823 -3.165; H -1.550 -1.853 -2.309; H -2.667 -1.066 -3.044; O 1.695 -3.512 -0.676; H 2.120 -2.623 -0.659; H 1.609 -3.765 0.256; O -2.344 2.369 2.084; H -2.495 2.078 2.996; H -2.356 1.535 1.534; O -3.608 3.201 -5.482; H -4.276 3.792 -5.099; H -4.119 2.496 -5.911; O 2.154 -0.069 -3.467; H 1.788 0.813 -3.272; H 1.406 -0.522 -3.931; O 2.002 3.052 -0.807; H 1.570 2.709 -1.613; H 1.304 2.993 -0.117; O -0.909 -5.129 4.886; H -1.442 -5.493 4.144; H -1.555 -4.897 5.593; O 3.633 1.215 0.363; H 3.129 1.921 -0.122; H 4.570 1.446 0.277; O 2.264 1.391 2.815; H 2.833 1.281 2.020; H 1.885 0.499 2.985; O -2.236 -5.874 2.541; H -3.194 -6.024 2.584; H -1.882 -6.660 2.096"}], "run_times": ["a search by a learned potential (OrbMol-v2, with a cheap continuum), with single points by B3LYP-D4 in C-PCM water in PySCF (27 atoms): 765 s on 16 vCPUs (AMD EPYC).", "relaxation of the likeliest forms by B3LYP-D4 in C-PCM water, in PySCF, 2 runs (24 to 27 atoms): 774 to 1,235 s each on 8 vCPUs (AMD EPYC).", "a search by a learned potential (OrbMol-v2, with a cheap continuum), with single points and forces by B3LYP-D4 in C-PCM water in PySCF, 3 runs (27 to 35 atoms): 622 to 1,466 s each on 16 vCPUs (AMD EPYC, Intel Xeon).", "relaxation of the likeliest forms by B3LYP-D4 in C-PCM water, in PySCF, 2 runs (30 to 35 atoms): 1,135 to 1,199 s each on 16 vCPUs (AMD EPYC).", "a search by a learned potential (OrbMol-v2, with a cheap continuum), with single points by B3LYP-D4 in C-PCM water in PySCF, 2 runs (3 to 8 atoms): 18 to 96 s each on 8 vCPUs (AMD EPYC).", "relaxation of the likeliest forms by B3LYP-D4 in C-PCM water, in PySCF, 2 runs (3 to 8 atoms): 17 to 67 s each on 4 vCPUs (AMD EPYC).", "vibrations by B3LYP-D4 in C-PCM water, in PySCF, 2 runs (3 to 8 atoms): 5 to 66 s each on 4 vCPUs (AMD EPYC).", "def2-TZVPD single points in PySCF, in four functionals in SMD water, and in ωB97M-V also in C-PCM and a vacuum, 7 runs (3 to 24 atoms): 11 to 1,007 s each on 4 vCPUs (AMD EPYC, Intel Xeon).", "def2-TZVPD single points in PySCF, in four functionals in SMD water, and in ωB97M-V also in C-PCM and a vacuum, 7 runs (23 to 30 atoms): 636 to 1,298 s each on 8 vCPUs (AMD EPYC, Intel Xeon).", "vibrations by B3LYP-D4 in C-PCM water, in PySCF, 5 runs (21 to 27 atoms): 675 to 1,433 s each on 16 vCPUs (AMD EPYC, Intel Xeon).", "a search for forms with more bound waters by a learned potential (OrbMol-v2, with a cheap continuum), with single points by B3LYP-D4 in C-PCM water in PySCF, 2 runs (30 to 32 atoms): 156 to 318 s each on 8 vCPUs (AMD EPYC).", "a search of outer waters by a learned potential (OrbMol-v2, with a cheap continuum), 10 runs (44 to 66 atoms): 732 to 2,506 s each on 32 vCPUs (AMD EPYC, Intel Xeon).", "relaxation with outer waters by B3LYP-D4 in C-PCM water, in PySCF, 6 runs (59 to 66 atoms): 997 to 2,057 s each on 32 vCPUs (AMD EPYC, Intel Xeon).", "def2-TZVPD single points in PySCF, in three functionals in SMD water, 5 runs (57 to 66 atoms): 787 to 1,404 s each on 32 vCPUs (AMD EPYC).", "relaxation with outer waters by B3LYP-D4 in C-PCM water, in PySCF, 4 runs (44 to 57 atoms): 413 to 738 s each on 16 vCPUs (AMD EPYC, Intel Xeon).", "vibrations with outer waters by B3LYP-D4 in C-PCM water, in PySCF, 11 runs (44 to 65 atoms): 1,327 to 3,454 s each on 32 vCPUs (AMD EPYC, Intel Xeon).", "def2-TZVPD single points in PySCF, in three functionals in SMD water, 3 runs (44 atoms): 691 to 751 s each on 16 vCPUs (Intel Xeon).", "vibrations by B3LYP-D4 in C-PCM water, in PySCF (29 atoms): 1,081 s on 32 vCPUs (Intel Xeon).", "def2-TZVPD single points in PySCF, in three functionals in SMD water, 2 runs (65 atoms): 1,060 to 1,114 s each on 60 vCPUs (Intel Xeon)."]}